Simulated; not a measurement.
{"formula": "Ba2GeTe2F2", "space_group": "P-4m2", "property": "electronic permittivity and Born charges", "method": {"name": "HSE06 perturbation theory, with the ions held, on the structure from r²SCAN+rVV10", "program": "dft", "known_error": "In our tests of HSE06 on 19 crystals without moments, the electronic permittivity was typically 2% from the measured one, and at worst 35% too low."}, "notes": ["The indices and the reflectance, at normal incidence, hold well below the gap and above the vibrations, and the polarisability is by Clausius and Mossotti's relation. A single permittivity is a mean over directions, and the single index and the reflectance follow from the mean electronic permittivity. The principal indices are listed lowest first, and the birefringence is their spread.", "Tensors have x along a and y in the plane of a and b, and a Born tensor is that of the atom at its site's listed position, with a row for each direction of the field. An element's sites are numbered in the structure's order.", "The structure's stability wasn't tested in HSE06.", "The values leave out spin–orbit coupling.", "The remaining notes are on the crystal's structure and ground state.", "Without spin–orbit coupling, a narrow gap in r²SCAN+rVV10 of a compound of Sb, Te, Hg or Tl can be too wide as well as too narrow.", "With spin–orbit coupling a gap in r²SCAN+rVV10 is usually too narrow, so it needn't be nearer the real one than the gap without."], "caution": "Some of these results are doubtful; see the notes after them.", "values": {"electronic_permittivity": 6.26, "refractive_index": 2.5, "principal_refractive_indices": [2.204, 2.639, 2.639], "birefringence": 0.436, "reflectance_below_the_gap": 0.184, "electronic_polarisability_Å3_per_formula_unit": 30.7, "electronic_permittivity_tensor": [[6.97, 0, 0], [0, 6.97, 0], [0, 0, 4.86]], "born_charges_e": [{"site": "Ba", "mean": 3.03, "tensor": [[2.82, 0, 0], [0, 2.69, 0], [0, 0, 3.57]]}, {"site": "Ge", "mean": 2.33, "tensor": [[2.84, 0, 0], [0, 2.84, 0], [0, 0, 1.32]]}, {"site": "Te", "mean": -2.31, "tensor": [[-0.86, 0, 0], [0, -4.45, 0], [0, 0, -1.62]]}, {"site": "F1", "mean": -1.83, "tensor": [[-1.47, 0, 0], [0, -1.47, 0], [0, 0, -2.56]]}, {"site": "F2", "mean": -1.93, "tensor": [[-1.56, 0, 0], [0, -1.56, 0], [0, 0, -2.66]]}]}, "structure": {"cell": {"a": 4.481, "c": 10.038}, "sites": [["Ba", "2g", 0, 0.5, 0.3584], ["Ge", "1a", 0, 0, 0], ["Te", "2g", 0, 0.5, 0.8158], ["F", "1c", 0.5, 0.5, 0.5], ["F", "1d", 0, 0, 0.5]], "relaxed_in": "r²SCAN+rVV10", "starting_structure": "a calculated one from the Open Quantum Materials Database"}, "ground_state": {"method": "r²SCAN+rVV10", "program": "dft", "energy_above_hull_meV_per_atom": 97, "magnetic_order": "none"}, "notes_on_the_results": {"notes": ["Where the gap without exact exchange is narrow or closed, as it is here, HSE06's electronic permittivity can be far off.", "The remaining notes are on the crystal's structure and ground state.", "In a separate calculation of its elastic constants at 0 K, a strain lowered the structure's energy, so it came out mechanically unstable. These values are for it undistorted."]}, "run_times": {"this_property": ["HSE06 single point (7 atoms, 75 k-points): 22 s on 16 vCPUs (Intel Xeon).", "HSE06 DFPT permittivity and Born charges with their ground state (7 atoms, 75 k-points, further k-points of its own for the field's response): 40 s on 32 vCPUs (AMD EPYC).", "Together these used 27 vCPU-minutes."]}}